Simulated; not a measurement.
{"formula": "LaNb2N4", "space_group": "Cmcm", "property": "optical response and colour of a metal", "method": {"name": "r²SCAN", "program": "dft", "known_error": "In our tests on 21 metals, its reflectance near 633 nm missed the measured one by 4 percentage points in the median, but by 19 to 28 in copper, TiN and AuAl₂, and in an earlier test by 38 in VN."}, "notes": ["The spectrum is that of independent particles, without local fields or spin–orbit coupling. The free electrons' damping isn't calculated, but taken as 0.1 eV. The transitions between bands are smeared by 0.1 eV, and their lifetimes, which would smooth peaks and dips, are left out.", "A reflectance is a flat surface's at normal incidence, and the colour is that of its mirror reflection in daylight. They and ε are means over polarisations. The film is free-standing and has that mean ε, and the sunlight is AM1.5G. The sphere is far smaller than the wavelength, and a value for a range is a mean over photon energy. The dip is the lowest clear local minimum from 390 to 750 nm, and its place is only rough.", "r²SCAN misplaces the f levels of La, so the transitions from or to them are unreliable.", "The lowest plasmon is taken as the first energy at which ε₁ rises through zero with an ε₂ under 2, or under 5 if that zero is sharp. The strongest peak of energy loss can lie far higher. Over 8 eV ε₁ often grazes zero, so the plasmon can be many eV wide, and another zero could have counted. Its energy hasn't been tested against measurement."], "structure": {"cell": {"a": 3.204, "b": 10.344, "c": 10.552}, "sites": [["La", "4c", 0, 0.1148, 0.25], ["Nb", "8f", 0, 0.3702, 0.064], ["N", "4a", 0, 0, 0], ["N", "4c", 0, 0.4262, 0.25], ["N", "8f", 0, 0.2653, 0.6059]], "relaxed_in": "r²SCAN", "starting_structure": "a calculated one from the Open Quantum Materials Database"}, "values": {"unscreened_plasma_energy_of_free_electrons_eV": 2.67, "least_unscreened_plasma_energy_over_polarisations_eV": 1.21, "polarisation_of_plasmon_and_onset": "along a", "lowest_plasmon_eV": 13.65, "interband_onset_eV": 0.44, "reflectance_percent": {"450 nm": 36, "550 nm": 35, "633 nm": 38, "650 nm": 37}, "permittivity_at_633_nm": {"ε1": 11, "ε2": 9.8}, "dip_in_reflectance": {"wavelength_nm": 410, "reflectance_percent": 34}, "interband_ε2": {"0.5 eV": 1.0, "0.75 eV": 1.9, "1 eV": 3.6, "1.25 eV": 6.0, "1.5 eV": 8.8, "2 eV": 9.7, "3 eV": 9.1, "5 eV": 9.1}, "colour_CIELAB": {"L*": 67, "a*": 1, "b*": 1, "C*": 2}, "sunlight_absorbed_by_an_opaque_piece_percent": 62, "daylight_through_a_10_nm_film_percent": 39, "width_of_hyperbolic_range_eV": 0.6, "absorption_of_a_small_sphere_in_water_um2_per_um3": {"400 to 700 nm": 9.6, "700 to 1350 nm": 5.6}, "mean_interband_ε2_from_800_to_2500_nm": 4.3}, "ground_state": {"method": "r²SCAN", "program": "dft", "energy_above_hull_meV_per_atom": 0, "magnetic_order": "none"}, "notes_on_the_results": {"notes": ["The free electrons' plasma energy is 2.67 eV (4.1 along a, 1.2 along b and 1.8 along c). The plasmon is given for light polarised along a, where the crystal conducts best. That polarisation's ε₁ first rises through zero at 1.03 eV, but with an ε₂ of 5.9 that is too damped to count as a plasmon. The lowest zero that is sharp, or has little loss, is the plasmon at 13.65 eV.", "Up to 8 eV, the mean ε₂ of the transitions between bands has local peaks of 10 at 2.7 eV and 11 at 3.6 eV. For light polarised along a, the ε₂ of the transitions between bands first reaches 1 at 0.44 eV. A clear window, in which it stays under 1 just above the plasmon, is looked for only where the plasmon lies under 5 eV.", "At 633 nm, by axis, ε is 8.4 + 5.1i along a, 8.6 + 15i along b and 17 + 9.4i along c. Depending on the polarisation, it reflects 28% along a, 43% along b and 41% along c, a contrast of 15 points.", "Between 0.5 and 5 eV, a small sphere of it in water absorbs with its most prominent peak at 0.93 eV, where its cross-section for each volume is 9.0 μm² per μm³ and ε is −3.7 + 3.9i for the polarisation that absorbs most. By 5 eV that cross-section has risen further, to 36. The sphere's plasmon needs ε₁ near −3.5 and a small ε₂.", "From 0.32 eV to 0.92 eV the crystal is hyperbolic: ε₁ is negative for one polarisation and positive for another, and in both larger in size than ε₂. The loss matters least at 0.50 eV, where ε is −51 + 14i along a, 14 + 2.6i along b and 4.3 + 2.5i along c. Its lower end is set by the positive ε₁, and just beyond it ε is 4.4 + 4.7i along b. Its upper end is set by the negative ε₁, and just beyond it ε is −3.7 + 3.9i along a."]}, "run_times": {"this_property": ["r²SCAN single point with independent-particle optics (14 atoms, 324 k-points, 158 bands, k·p interpolation between the k-points): 2.6 min on 4 vCPUs (AMD EPYC)."]}}